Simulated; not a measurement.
{"formula": "PdPt3Cu2", "space_group": "P-3m1", "property": "surface energy and work function", "of": {"face": "(0 0 0 1)", "terminations": ["Pt, with Cu at 2.11 Å, Pt at 4.23 Å and Cu at 6.35 Å beneath it as cut", "Pd, with Pt at 2.35 Å beneath it as cut"]}, "method": {"name": "r²SCAN on a slab", "program": "dft", "known_error": "In our r²SCAN tests, work functions were 0.2 eV too low on average and up to 0.7 (37 faces of 16 crystals), and five elements' mean surface energies within 21% of measurement; compounds' are untested."}, "notes": ["The surface stress is rough: in our test on one face of a metal, it went from 0.8 to 1.9 N/m with the mesh and the thickness.", "The moments are sizes, for each element's outermost atoms, however deep those lie. Each is within a sphere whose radius is about 0.4 of its atom's shortest bond, so a change in that bond at the face changes the value by that alone.", "The cut breaks 46.6 Pd–Pt (2.83 Å) bonds per nm², for the two new faces together.", "The slab's two sides differ, so its energy and stress are their means, and any pair of numbers is in the order of the terminations.", "The slab is bare and stoichiometric. A learned potential (PET-OMat) chose its cut and starting positions, from which r²SCAN relaxed it, with its middle held. A reconstruction may have been missed, and no other thickness was tried.", "The values leave out spin–orbit coupling."], "caution": "Some of these results are doubtful; see the notes after them.", "values": {"mean_surface_energy_J_per_m2": 1.42, "work_function_eV": [5.69, 5.23], "mean_tensile_surface_stress_averaged_over_directions_N_per_m": 3.1, "outer_atoms_move_out_from_slab_middle_A": [{"Pt": -0.01}, {"Pd": -0.01}], "moment_within_spheres_of_topmost_atoms_μB": [{"Pd": 0.0}, {"Pd": 0.0}], "their_moment_within_spheres_in_the_crystal_μB": [{"Pd": 0.34}, {"Pd": 0.34}]}, "structure": {"cell": {"a": 2.727, "c": 13.155}, "sites": [["Pd", "1a", 0, 0, 0], ["Pt", "1b", 0, 0, 0.5], ["Pt", "2d", "1/3", "2/3", 0.1785], ["Cu", "2d", "1/3", "2/3", 0.6614]], "relaxed_in": "r²SCAN", "starting_structure": "a calculated one from the Open Quantum Materials Database", "slab": {"atoms": 6, "thickness_A": 13.2, "surface_cell": {"a": 2.73, "b": 2.73, "gamma": 120.0}}}, "ground_state": {"method": "r²SCAN", "program": "dft", "energy_above_hull_meV_per_atom": 7, "magnetic_order": "ferromagnetic", "kind_of_order_is_decided_in_this_method": false}, "notes_on_the_results": {"notes": ["The slab loses the crystal's weak moments, of up to 0.34 μB, so its energy is counted from the crystal without them. A run can lose moments even where they would lower its energy, so a slab with moments may be lower.", "The remaining notes are on the crystal's structure and ground state.", "The magnetic order is undecided, since the lowest states are too close to rank with confidence. DFT often gives a metal weak moments that the real one lacks, so this one's may not be real."]}, "run_times": {"this_property": ["The learned potential PET-OMat, first guess at the structure, which DFT may not use (6 atoms): 7 s on 4 vCPUs (AMD EPYC).", "The learned potential PET-OMat, screening and relaxations of candidate slabs, 3 runs (at most 96 atoms): from 33 s (1 face) to 3.0 min (14 faces) on 16 vCPUs, summing to 4.2 min.", "r²SCAN relaxation in a fixed cell, 7 runs (spin-polarised, cell with vacuum): from 10 s (6 atoms, 196 k-points, 3 steps) to 6.9 min (60 atoms, 28 k-points, 4 steps) on 16 vCPUs, summing to 18 min.", "r²SCAN single point, 3 runs (6 atoms): from 16 s (2,000 k-points) to 52 s (400 k-points, spin-polarised, cell with vacuum) on 4 vCPUs, summing to 98 s.", "r²SCAN single point, 8 runs (spin-polarised): from 19 s (6 atoms, 2,000 k-points) to 8.9 min (60 atoms, 60 k-points, cell with vacuum) on 16 vCPUs, summing to 25 min.", "Together these used 13 vCPU-hours.", "These runs were for 5 cuts of its faces together."]}}